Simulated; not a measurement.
{"formula": "Si2Se3S", "space_group": "Cm", "property": "surface energy and band edges", "of": {"face": "(0 0 1)", "terminations": ["S, with Se at 1.07 Å beneath it as cut", "Se, with Se at 1.31 Å and 2 Si at 1.74 Å beneath it as cut"]}, "method": {"name": "r²SCAN+rVV10 on a slab", "program": "dft"}, "notes": ["The cut breaks no bond between nearest neighbours.", "The slab's two sides differ, so its energy and stress are their means, and any pair of numbers is in the order of the terminations.", "The slab is bare and stoichiometric. A learned potential (PET-OMat) chose its cut.", "The remaining notes are on the crystal's structure and ground state.", "The gap in r²SCAN+rVV10 is typically 20 to 30% too narrow, by our tests."], "caution": "Some of these results are doubtful; see the notes after them.", "values": {"mean_surface_energy_J_per_m2": null, "ionisation_energy_eV": null, "electron_affinity_eV": null}, "structure": {"cell": {"a": 11.293, "b": 5.759, "c": 5.856, "beta": 121.02}, "sites": [["Si", "4b", 0, 0.2467, 0], ["Se", "2a", 0.1249, 0, 0.3472], ["Se", "2a", 0.3727, 0, 0.0863], ["Se", "2a", 0.6225, 0, 0.9012], ["S", "2a", 0.8865, 0, 0.6876]], "relaxed_in": "r²SCAN+rVV10", "starting_structure": "a calculated one from the Open Quantum Materials Database", "slab": {"atoms": 24, "thickness_A": 20.1, "surface_cell": {"a": 5.76, "b": 6.34, "gamma": 63.0}}}, "ground_state": {"method": "r²SCAN+rVV10", "program": "dft", "energy_above_hull_meV_per_atom": 17, "magnetic_order": "none"}, "notes_on_the_results": {"notes": ["As cut, the slab has an electric field inside, from a polar cut or from charge that passes between its sides, and it wasn't relaxed. Another termination of this face needn't have one. Such a field tilts a slab's levels, and makes its energy depend on its thickness. So its figures are unreliable, and none is given as a value."], "on_the_method": {"known_error": "None applies, since it gives no value."}}, "run_times": {"this_property": ["The learned potential PET-OMat, first guess at the structure, which DFT may not use (6 atoms): 17 s on 4 vCPUs (Intel Xeon).", "The learned potential PET-OMat, screening and relaxations of candidate slabs, 4 runs (at most 128 atoms): from 28 s (1 face) to 3.1 min (14 faces) on 16 vCPUs, summing to 5.0 min.", "r²SCAN+rVV10 single point, 6 runs (cell with vacuum): from 14 s (24 atoms, 16 k-points) to 29 s (42 atoms, 12 k-points) on 16 vCPUs (AMD EPYC), summing to 2.0 min.", "r²SCAN+rVV10 single point, 8 runs: from 13 s (6 atoms, 80 k-points) to 33 s (18 atoms, 16 k-points, cell with vacuum) on 4 vCPUs (AMD EPYC), summing to 2.6 min.", "r²SCAN+rVV10 relaxation in a fixed cell, 4 runs (9 k-points, cell with vacuum): from 15 s (18 atoms, 5 steps) to 20 s (30 atoms, 2 steps) on 16 vCPUs (AMD EPYC), summing to 71 s.", "r²SCAN+rVV10 single point with band energies, 2 runs (16 k-points, cell with vacuum): 40 s (24 atoms, bands at 26 k-points) and 56 s (30 atoms, bands at 28 k-points) on 16 vCPUs (AMD EPYC).", "r²SCAN+rVV10 single point with band energies, 2 runs (6 atoms, bands at 1 k-point): 8 s (60 k-points) and 8 s (48 k-points) on 4 vCPUs (AMD EPYC).", "HSE06 single point with band energies (6 atoms, 60 k-points, bands at 3 k-points): 17 s on 16 vCPUs (AMD EPYC).", "HSE06 single point, 2 runs (18 atoms, 9 k-points, cell with vacuum): 2.6 to 5.2 min each on 16 vCPUs (AMD EPYC).", "Together these used 5.0 vCPU-hours.", "These runs were for 4 cuts of its faces together."]}}